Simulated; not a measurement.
{"formula": "KLiI2Br6", "space_group": "P1", "property": "electric field gradients and quadrupole couplings", "method": {"name": "r²SCAN+rVV10", "program": "dft", "known_error": "In our tests on 74 crystals, 83 quadrupole couplings of various elements lay typically 10% from the measured ones, and within 25% four times in five, though small ones can be far off."}, "notes": ["The gradients are for atoms at rest. Vzz is the tensor's principal value of largest size. A coupling is the size of eQVzz/h, for the isotope's tabulated quadrupole moment Q (Stone, IAEA, INDC(NDS)-0833, 2021). A site's number counts its element's sites in the structure's order.", "Spin–orbit coupling is left out, which can move the gradients at and beside I. In our tests it moved some heavy elements' by next to nothing, and Bi's in Bi₂Se₃ by over half."], "caution": "Some of these results are doubtful; see the notes after them.", "values": {"sites": {"K": {"Vzz_1e21_V_per_m2": 0.99, "asymmetry": 0.72, "isotope": "39K", "quadrupole_coupling_size_MHz": 1.44, "highest_NQR_line_MHz": 0.78}, "Li": {"Vzz_1e21_V_per_m2": -0.09, "asymmetry": 0.41, "isotope": "7Li", "quadrupole_coupling_size_MHz": 0.089, "highest_NQR_line_MHz": 0.046}, "I1": {"Vzz_1e21_V_per_m2": 124, "asymmetry": 0.97, "isotope": "127I", "quadrupole_coupling_size_MHz": 2066, "highest_NQR_line_MHz": 549}, "I2": {"Vzz_1e21_V_per_m2": 127, "asymmetry": 0.9, "isotope": "127I", "quadrupole_coupling_size_MHz": 2108, "highest_NQR_line_MHz": 566}, "Br1": {"Vzz_1e21_V_per_m2": 52.9, "asymmetry": 0.14, "Vzz_axis": "along a (towards a neighbouring I)", "isotope": "79Br", "quadrupole_coupling_size_MHz": 395, "highest_NQR_line_MHz": 198}, "Br2": {"Vzz_1e21_V_per_m2": 48.3, "asymmetry": 0.27, "Vzz_axis": "towards a neighbouring I", "isotope": "79Br", "quadrupole_coupling_size_MHz": 361, "highest_NQR_line_MHz": 182}, "Br3": {"Vzz_1e21_V_per_m2": 47.7, "asymmetry": 0.17, "Vzz_axis": "towards a neighbouring I", "isotope": "79Br", "quadrupole_coupling_size_MHz": 356, "highest_NQR_line_MHz": 179}, "Br4": {"Vzz_1e21_V_per_m2": 46.8, "asymmetry": 0.13, "Vzz_axis": "towards a neighbouring I", "isotope": "79Br", "quadrupole_coupling_size_MHz": 349, "highest_NQR_line_MHz": 175}, "Br5": {"Vzz_1e21_V_per_m2": 46.2, "asymmetry": 0.28, "Vzz_axis": "towards a neighbouring I", "isotope": "79Br", "quadrupole_coupling_size_MHz": 345, "highest_NQR_line_MHz": 175}, "Br6": {"Vzz_1e21_V_per_m2": 47.5, "asymmetry": 0.33, "Vzz_axis": "along a", "isotope": "79Br", "quadrupole_coupling_size_MHz": 355, "highest_NQR_line_MHz": 181}}}, "structure": {"cell": {"a": 6.062, "b": 7.977, "c": 8.194, "alpha": 67.47, "beta": 80.54, "gamma": 67.26}, "sites": [["K", "1a", 0, 0, 0], ["Li", "1a", 0.5711, 0.4496, 0.4647], ["I", "1a", 0.3402, 0.2148, 0.2614], ["I", "1a", 0.6559, 0.7925, 0.7207], ["Br", "1a", 0.1611, 0.7848, 0.7136], ["Br", "1a", 0.1829, 0.562, 0.2991], ["Br", "1a", 0.5236, 0.8627, 0.2282], ["Br", "1a", 0.4779, 0.1463, 0.7468], ["Br", "1a", 0.818, 0.4372, 0.7002], ["Br", "1a", 0.8274, 0.2362, 0.2745]], "relaxed_in": "r²SCAN+rVV10", "starting_structure": "a calculated one from the Alexandria database"}, "ground_state": {"method": "r²SCAN+rVV10", "program": "dft", "energy_above_hull_meV_per_atom": 74, "magnetic_order": "none"}, "notes_on_the_results": {"notes": ["At Br1, a coarser mesh of k-points changes the gradient by 7%.", "At Br6, a coarser mesh of k-points changes the gradient by 8%.", "By Löwdin's projections, Br1's p orbital along the axis of Vzz holds 1.46 electrons, and the two across it 1.96 each on average; Br2's p orbital along the axis of Vzz holds 1.51 electrons, and the two across it 1.95 each on average; Br3's p orbital along the axis of Vzz holds 1.51 electrons, and the two across it 1.95 each on average. These counts move charge from anions to cations, so they compare only between sites with like neighbours, and to about 0.03 electron. In our tests such counts followed large changes of a gradient, but not always those of about 10%.", "At K, Li, I1 and I2, a coarser mesh of k-points may change the gradient by up to a quarter, or by 0.04 × 10²¹ V/m² where it is small.", "Where the asymmetry is near 1, Vzz's sign and axis say little.", "The remaining notes are on the crystal's structure and ground state.", "The crystal's relaxation moved far from the starting structure.", "In our runs, under 1% of the halogen-rich crystals that began from a measured structure were metals without moments. So the real crystal may distort, split its valences or take moments, and have a gap, though HSE06 seldom opened one in such a metal's own structure."]}, "run_times": {"this_property": ["r²SCAN+rVV10 single point with electric field gradients, 2 runs (10 atoms): 74 s (616 k-points) and 1.8 min (1,386 k-points) on 16 vCPUs (Intel Xeon).", "r²SCAN+rVV10 single point (10 atoms, 288 k-points): 35 s on 16 vCPUs (Intel Xeon).", "Together these used 58 vCPU-minutes."]}}